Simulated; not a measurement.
{"formula": "Li2AgF6", "space_group": "P4_2/mnm", "property": "refractive index and optical absorption", "method": {"name": "r²SCAN by independent particles, moved to HSE06's gap, without excitons, local fields, phonons or spin–orbit coupling", "program": "dft", "known_error": "We have no test on magnets, and in our tests on 54 other crystals with direct gaps over 1.2 eV, it missed the refractive index measured below the gap by 3% on average."}, "notes": ["The onsets share the error of HSE06's gap. We have no test on such magnets, and in our tests on 44 magnetic insulators of 3d metals HSE06 missed the measured gap by 0.7 eV on average.", "The remaining notes are on the crystal's structure and ground state.", "r²SCAN can choose the wrong magnetic order, or give one to a crystal that really has none."], "caution": "Some of these results are doubtful; see the notes after them.", "values": {"refractive_index_at_long_wavelengths": 2.03, "electronic_permittivity": 4.12, "refractive_index_at_589_nm": 2.47, "refractive_index_at_589_nm_by_polarisation": {"across c": 2.63, "along c": 2.11}, "birefringence_at_long_wavelengths": 0.091, "birefringence_at_589_nm": 0.52, "abbe_number": null, "onset_of_direct_absorption_at_1_per_μm_eV": 2.46, "onset_above_band_gap_eV": 0.35, "onset_of_direct_absorption_at_10_per_μm_eV": 2.5, "direct_absorption_at_589_nm_per_μm": 0, "efficiency_of_an_ideal_solar_cell_0.5_μm_thick_by_direct_absorption_percent": 9.3}, "structure": {"cell": {"a": 4.749, "c": 8.928}, "sites": [["Li", "4e", 0, 0, 0.3418], ["Ag", "2a", 0, 0, 0], ["F", "4f", 0.3101, 0.3101, 0], ["F", "8j", 0.3105, 0.3105, 0.337]], "relaxed_in": "r²SCAN", "starting_structure": "a calculated one from the Materials Project"}, "ground_state": {"method": "r²SCAN", "program": "dft", "energy_above_hull_meV_per_atom": 0, "magnetic_order": "antiferromagnetic"}, "notes_on_the_results": {"notes": ["Every transition is moved up by 1.44 eV, which makes the least direct gap 2.12 eV, as in HSE06. That is also its band gap, to within 0.02 eV.", "The transition across r²SCAN's least direct gap is forbidden or nearly so: its Kane energy 2|p|²/m is under 0.01 eV. No transition at that point up to 3.0 eV higher has a mean Kane energy of 1 eV.", "Direct absorption that is under 1 per μm, but can still matter in a thick piece, begins at the least direct gap of 2.12 eV.", "Some polarisation reaches 1 per μm at 2.46 eV, but from 2.92 to 3.10 eV none does, and only at 3.17 eV do they all. By axis, it is first reached at 2.46 eV across c and 3.17 eV along c. In between, the strongest absorption falls back to 0.00 per μm, at 2.92 eV.", "Up to 9 eV, the mean ε₂, smoothed by 0.1 eV, has peaks of 11 at 2.6 eV, 6.0 at 4.2 eV, 3.8 at 4.9 eV and 7.2 at 6.0 eV.", "The mean index rises by 2.3123 from 656 to 486 nm, for an Abbe number of 0.6, which doesn't count, since the crystal absorbs at or near those wavelengths.", "Sunlight (AM1.5G) offers 12.3 mA/cm² above the band gap of 2.11 eV, of which a film 500 nm thick on a mirror, with no reflection at its front, absorbs 5.7. With only the radiative loss of a perfect absorber with that gap, a film's efficiency would be 9.3%. That is as uncertain as the absorption near the edge.", "The shift exceeds the gap that it corrects, so the strength of the absorption near the edge is uncertain. Where that absorption is strong, the index is uncertain too, even at long wavelengths. In a magnet one shift for all transitions is crude, and those within an ion's own shell, which colour many such crystals, are missing.", "A weaker band lies below the main absorption, and the onset at 1 per μm may be either's.", "The remaining notes are on the crystal's structure and ground state.", "Without a U, the gap in r²SCAN of a compound with moments on an open d shell can be several times too narrow."]}, "run_times": {"this_property": ["HSE06 single point with band energies (36 atoms, 45 k-points, bands at 11 k-points, spin-polarised): 2.1 min on 32 vCPUs (AMD EPYC).", "r²SCAN single point with independent-particle optics (36 atoms, 108 k-points, 228 bands, k·p interpolation between the k-points, spin-polarised): 78 s on 16 vCPUs (AMD EPYC).", "r²SCAN single point with independent-particle optics (36 atoms, 108 k-points, 1 k-point for the optics, 45 empty bands, spin-polarised): 57 s on 16 vCPUs (AMD EPYC).", "Together these used 1.7 vCPU-hours."]}}